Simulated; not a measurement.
{"formula": "Sr2Ca3Si4", "space_group": "P2_1/c", "property": "electric field gradients and quadrupole couplings", "method": {"name": "r²SCAN", "program": "dft", "known_error": "In our tests on 74 crystals, none a known magnet or with a U, 83 quadrupole couplings lay typically 10% from the measured ones, but small ones can be far off, and in four salts with nearly degenerate d orbitals Fe's Mössbauer splittings were mostly 1.6 to 3 times too large."}, "notes": ["The gradients are for atoms at rest. Vzz is the tensor's principal value of largest size. A coupling is the size of eQVzz/h, for the isotope's tabulated quadrupole moment Q (Stone, IAEA, INDC(NDS)-0833, 2021). A site's number counts its element's sites in the structure's order.", "The gradients are those of the magnetic state, whose order, uneven filling of the orbitals or slight distortion can give a site a gradient or an asymmetry that the structure's symmetry forbids. Where it makes a site's atoms differ, the largest is given. An NQR line leaves out the hyperfine field of that order, which would split it."], "caution": "Some of these results are doubtful; see the notes after them.", "values": {"sites": {"Sr": {"Vzz_1e21_V_per_m2": 6.18, "asymmetry": 0.36, "isotope": "87Sr", "quadrupole_coupling_size_MHz": 45.6, "highest_NQR_line_MHz": 7.52}, "Ca1": {"Vzz_1e21_V_per_m2": -0.92, "asymmetry": 0.45, "Vzz_axis": "towards a neighbouring Si", "isotope": "43Ca", "quadrupole_coupling_size_MHz": 0.912, "highest_NQR_line_MHz": 0.191}, "Ca2": {"Vzz_1e21_V_per_m2": -1.43, "asymmetry": 0.3, "Vzz_axis": "towards a neighbouring Si", "isotope": "43Ca", "quadrupole_coupling_size_MHz": 1.41, "highest_NQR_line_MHz": 0.3}, "Si1": {"Vzz_1e21_V_per_m2": 0.95, "asymmetry": 0.67}, "Si2": {"Vzz_1e21_V_per_m2": -0.77, "asymmetry": 0.9}}}, "structure": {"cell": {"a": 8.206, "b": 8.024, "c": 7.75, "beta": 105.18}, "sites": [["Sr", "4e", 0.3011, 0.1755, 0.4133], ["Ca", "2a", 0, 0, 0], ["Ca", "4e", 0.2559, 0.6825, 0.2497], ["Si", "4e", 0.0031, 0.6065, 0.8936], ["Si", "4e", 0.4276, 0.5266, 0.611]], "relaxed_in": "r²SCAN", "starting_structure": "a calculated one from the Alexandria database"}, "ground_state": {"method": "r²SCAN", "program": "dft", "energy_above_hull_meV_per_atom": 39, "magnetic_order": "ferromagnetic", "kind_of_order_is_decided_in_this_method": false}, "notes_on_the_results": {"notes": ["At Sr, Si1 and Si2, a coarser mesh of k-points may change the gradient by up to a quarter, or by 0.04 × 10²¹ V/m² where it is small.", "Where the asymmetry is near 1, Vzz's sign and axis say little.", "The remaining notes are on the crystal's structure and ground state.", "The magnetic order is undecided, since a rougher run with opposed spins, which are slight within the atomic spheres, ended near or below parallel spins and wasn't followed up. DFT often gives a metal weak moments that the real one lacks, so this one's may not be real."]}, "run_times": {"this_property": ["r²SCAN single point with electric field gradients, 2 runs (18 atoms, spin-polarised): 68 s (180 k-points) and 1.9 min (392 k-points) on 16 vCPUs (AMD EPYC)."]}}